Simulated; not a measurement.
{"formula": "CaMg4Au", "space_group": "Pmma", "property": "surface energy and work function", "of": {"face": "(0 0 1)", "termination": "Ca, with 2 Mg at 0.77 Å beneath it as cut"}, "method": {"name": "r²SCAN on a slab", "program": "dft", "known_error": "In our r²SCAN tests, work functions were 0.2 eV too low on average and up to 0.7 (37 faces of 16 crystals), and five elements' mean surface energies within 21% of measurement; compounds' are untested."}, "notes": ["The surface stress is rough: in our test on one face of a metal, it went from 0.8 to 1.9 N/m with the mesh and the thickness.", "The cut breaks 21.1 Ca–Mg (3.52 Å), 5.3 Ca–Au (3.03 Å) and 5.3 Mg–Mg (3.23 Å) bonds per nm², for the two new faces together.", "The slab is bare and stoichiometric. A learned potential (PET-OMat) chose its cut and starting positions, from which r²SCAN relaxed it. A reconstruction may have been missed, and no other thickness was tried.", "The values leave out spin–orbit coupling."], "structure": {"cell": {"a": 8.827, "b": 4.288, "c": 7.635}, "sites": [["Ca", "2e", 0.25, 0, 0.4021], ["Mg", "2a", 0, 0, 0], ["Mg", "2f", 0.25, 0.5, 0.0477], ["Mg", "4j", 0.0636, 0.5, 0.6984], ["Au", "2e", 0.25, 0, 0.7986]], "relaxed_in": "r²SCAN", "starting_structure": "a calculated one from the Alexandria database", "slab": {"atoms": 24, "thickness_A": 15.3, "surface_cell": {"a": 4.29, "b": 8.83, "gamma": 90.0}}}, "values": {"surface_energy_J_per_m2": 0.74, "work_function_eV": 2.98, "tensile_surface_stress_averaged_over_directions_N_per_m": 0.5, "outer_atoms_move_out_from_slab_middle_A": {"Ca": -0.17}}, "ground_state": {"method": "r²SCAN", "program": "dft", "energy_above_hull_meV_per_atom": 14, "magnetic_order": "none"}, "run_times": {"this_property": ["The learned potential PET-OMat, first guess at the structure, which DFT may not use (12 atoms): 8 s on 4 vCPUs (AMD EPYC).", "The learned potential PET-OMat, screening and relaxations of candidate slabs, 3 runs (at most 112 atoms): from 44 s (1 face) to 4.6 min (13 faces) on 16 vCPUs, summing to 6.1 min.", "r²SCAN relaxation in a fixed cell, 6 runs (cell with vacuum, 4 steps): from 22 s (24 atoms, 45 k-points) to 79 s (48 atoms, 18 k-points) on 16 vCPUs, summing to 3.7 min.", "r²SCAN single point, 11 runs: from 12 s (12 atoms, 819 k-points) to 73 s (48 atoms, 52 k-points, cell with vacuum) on 16 vCPUs, summing to 6.3 min.", "Together these used 4.3 vCPU-hours.", "These runs were for 6 cuts of its faces together."]}}